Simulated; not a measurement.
{"formula": "TiO2", "space_group": "P4_2/mnm", "property": "a dopant's or impurity's charge states, levels and formation energy", "of": {"defect": "interstitial Ta"}, "series": ["Guests between the atoms in TiO2 (P4_2/mnm)", "Ta between the atoms in different crystals"], "results": {"r²SCAN": {"method": {"name": "r²SCAN supercell at one k-point, searched from several starting structures in PBEsol, corrected for its size, and set against HSE06's band edges, with the energies of the states that are stable or nearly so from a larger supercell of 192 atoms", "program": "VASP 6.6.1 for the supercells and the alignment of the band edges, and our DFT code for the host's permittivities, gap in HSE06 and competing phases, with our own scripts for the search, the relaxations and the size correction", "known_error": "As it's run here, against 10 measured levels of interstitials (all in Si or Ge), this method was 0.08 eV off on average, or 7% of the gap (18% at worst), where guessing mid-gap is 27% off. Any that it didn't find in the gap (2) count as at its edge. That passed our mark. As it's run here, against 33 measured levels of 4d and 5d metals on a site (21 in Si or Ge), this method was 0.18 eV off on average, or 14% of the gap (35% at worst), and mostly too high, where guessing mid-gap is 26% off. Any that it didn't find in the gap (5) count as at its edge. That passed our mark. The tests of the method as it's run here weren't blind: the calculation, and our rules for which values count, were refined after results on those cases had been seen, though nothing was fitted to them. Formation energies were checked only for 8 interstitial 3d metals in Si, and were 0.43 eV (16%) from measured ones on average, and mostly too low.", "formation_energies": "They are VASP's, all lowered by 0.51 eV, which is our DFT code's difference from it on single points at a charge of +5, each with its own elements. That is because VASP's PAW files here are lighter. The codes' difference can change with the guest's valence and bonds, so at another charge most of that shift may not apply."}, "values": {"host_band_gap_in_HSE06_eV": 3.38, "stable_charges": [5, 4], "further_charges_may_be_stable": true, "transition_levels": [{"charges": "+5/+4", "above_valence_band_eV": null, "below_conduction_band_eV": null}], "formation_energy_with_fermi_level_at_valence_band_top_eV": {"+5": -13.52, "+4": null}, "formation_energy_with_fermi_level_in_mid_gap_eV": -5.08, "growth_for_these_energies": {"favours_the_defect": "most", "chemical_potentials_from_elements_at_0_K_eV": {"Ta": -1.66}, "in_equilibrium_with": ["solid Ti₂TaO₆ (structure by analogy)", "solid Ti₉O₁₇ from the Materials Project"]}, "unpaired_electrons": {"+5": 0, "+4": 1}}, "bader_charges": {"method": "Bader's partition of r²SCAN's density in our DFT code, on VASP's structures and spins, in units of e. They are usually much smaller than formal charges.", "by_the_cell's_charge": {"+5": {"guest": 3.07, "nearest_neighbours": [{"element": "O", "count": 6, "mean_charge": -1.22, "in_the_perfect_crystal": -1.19}]}}}, "second_code": {"method": "Our DFT code repeated the stable states in r²SCAN as single points on VASP's structures and spins, with its own PAW files and its own energies of the elements. It then searched each for a lower electronic state, with the spin free and the atoms held. The structures, the band edges, any change in a larger supercell and any hydrogen-like estimate are taken from the first calculation, so those aren't checked. For a localised carrier only the closed shell at its structure was repeated, since its energy is taken from that.", "formation_energy_from_the_elements_in_mid_gap": {"dft_eV": -6.74, "difference_as_percent": -8.1}, "search_by_charge": {"+5": "It found no state more than 0.05 eV lower."}}}, "HSE06": {"method": {"name": "HSE06 supercell at one k-point, with the atoms relaxed from where r²SCAN left them after a search in PBEsol, and also from where the other hybrid did, and corrected for its size, with r²SCAN's changes of energy in a larger supercell of 192 atoms", "program": "Our DFT code, after the semilocal runs in VASP 6.6.1, with our own scripts for the search, the relaxations and the size correction", "known_error": "As it's run here, against 9 measured levels of interstitials (all in Si or Ge), this method was 0.13 eV off on average, or 12% of the gap (28% at worst), where guessing mid-gap is 26% off. Any that it didn't find in the gap (2) count as at its edge. That missed our pass mark, since it lacked over a fifth of the levels. It gave no value for 1 more. As it's run here, against 33 measured levels of 4d and 5d metals on a site (21 in Si or Ge), this method was 0.12 eV off on average, or 10% of the gap (32% at worst), and mostly too high, where guessing mid-gap is 26% off. Any that it didn't find in the gap (6) count as at its edge. That passed our mark. The tests of the method as it's run here weren't blind: the calculation, and our rules for which values count, were refined after results on those cases had been seen, though nothing was fitted to them."}, "values": {"host_band_gap_eV": 3.42, "stable_charges": null, "transition_levels": [{"charges": "+5/+4", "above_valence_band_eV": 3.11, "below_conduction_band_eV": 0.31}, {"charges": "+4/+3", "below_conduction_band_eV": 0.06, "doubt": "One of its states may have a widely spread carrier, so it is less sure"}, {"charges": "+3/+2", "above_valence_band_eV": null, "below_conduction_band_eV": null}, {"charges": "+2/+1", "above_valence_band_eV": null, "below_conduction_band_eV": null}, {"charges": "+1/0", "above_valence_band_eV": null, "below_conduction_band_eV": null}], "capture_of_a_carrier": {"charge_before": 4, "captures": "hole", "zero_phonon_line_eV": 3.11, "relaxation_energy_eV": 0.86, "mean_phonon_energy_meV": 80, "huang_rhys_factor": 10.8, "classical_barrier_to_nonradiative_capture_eV": 1.47, "emission_peak_if_radiative_eV": 2.25, "emission_width_at_300_K_eV": 0.65}}}, "DD-RSH-CAM": {"method": {"name": "DD-RSH-CAM supercell at one k-point, with the atoms relaxed from where r²SCAN left them after a search in PBEsol, and also from where the other hybrid did, and corrected for its size, with r²SCAN's changes of energy in a larger supercell of 192 atoms", "program": "Our DFT code, after the semilocal runs in VASP 6.6.1, with our own scripts for the search, the relaxations and the size correction", "known_error": "As it's run here, against 9 measured levels of interstitials (all in Si or Ge), this method was 0.23 eV off on average, or 20% of the gap (54% at worst), and mostly too high, where guessing mid-gap is 26% off. Any that it didn't find in the gap (2) count as at its edge. That missed our pass mark, since it lacked over a fifth of the levels. It gave no value for 1 more. As it's run here, against 31 measured levels of 4d and 5d metals on a site (21 in Si or Ge), this method was 0.17 eV off on average, or 13% of the gap (32% at worst), and mostly too high, where guessing mid-gap is 25% off. Any that it didn't find in the gap (6) count as at its edge. That passed our mark. It gave no value for 2 more. The tests of the method as it's run here weren't blind: the calculation, and our rules for which values count, were refined after results on those cases had been seen, though nothing was fitted to them."}, "values": {"host_band_gap_eV": 4.12, "stable_charges": null, "transition_levels": [{"charges": "+5/+4", "above_valence_band_eV": 3.41, "below_conduction_band_eV": 0.71}, {"charges": "+4/+3", "below_conduction_band_eV": 0.42}, {"charges": "+3/+2", "above_valence_band_eV": null, "below_conduction_band_eV": null}, {"charges": "+2/+1", "above_valence_band_eV": null, "below_conduction_band_eV": null}, {"charges": "+1/0", "above_valence_band_eV": null, "below_conduction_band_eV": null}], "capture_of_a_carrier": {"charge_before": 4, "captures": "hole", "zero_phonon_line_eV": 3.41, "relaxation_energy_eV": 0.94, "mean_phonon_energy_meV": 81, "huang_rhys_factor": 11.6, "classical_barrier_to_nonradiative_capture_eV": 1.62, "emission_peak_if_radiative_eV": 2.47, "emission_width_at_300_K_eV": 0.68}}}}, "formation_energy_from_the_elements_in_mid_gap": {"about": "The guest comes from its element at 0 K, and any atom that it replaces returns to its own, so no compound limits their chemical potentials. The Fermi level is in the middle of HSE06's gap, and each method has its own lowest charge there. The elements have r²SCAN's structures and magnetic orders in each method, but for weak moments and moves worth under 0.05 eV, and any change that r²SCAN found in a larger supercell is added in each. Unless it's noted otherwise, the r²SCAN and rev-vdW-DF2 values are VASP's, shifted by our DFT code's difference from it on single points in r²SCAN. The HSE06 value comes from the same code and supercells as its levels, with no dispersion forces. The rev-vdW-DF2 value comes from single points in VASP on r²SCAN's structures and spins, at each charge within 0.5 eV of the lowest in r²SCAN. HSE06's and rev-vdW-DF2's formation energies haven't been checked against measurements. HSE06's value rests on elemental Ta, and a hybrid is poorly suited to a metal with partly filled d bands. The shift of VASP's values is 0.51 eV downwards.", "r²SCAN": {"program": "VASP, shifted towards our DFT code", "charge": 5, "energy_eV": -6.74}, "HSE06": {"program": "our DFT code", "charge": 5, "energy_eV": -7.39, "by_charge_with_fermi_level_at_valence_band_top_eV": {"+5": -15.93, "+4": -12.82}}, "rev-vdW-DF2": {"program": "VASP, shifted towards our DFT code", "charge": 5, "energy_eV": -6.12}}, "explaining_quantities": {"about": "These are for the first supercell, and the charges that came out stable, except those whose energy is only an estimate. Each functional relaxes from the last one's structure, and stops once it's predicted to gain under 8 meV more (16 in r²SCAN, after its first step), so distances may be a few hundredths of an Å off its own minimum, or still the last one's. One k-point can split bonds that should be equal, by as much as 6% for a soft centre in a narrow gap, and so a splitting of that size doesn't show a real distortion. A guest's move off its site may be false too. Orbitals are Kohn–Sham ones at the supercell's one k-point, which misses the band edges, and count from that functional's own valence-band top with no correction for the cell's charge, so they aren't transition levels. The nearest atoms needn't all be bonded.", "host_band_edges_on_r²SCAN's_structure_with_the_mean_potentials_aligned": {"r²SCAN": {"valence_band_top_eV": 0.0, "conduction_band_bottom_eV": 2.19}, "HSE06": {"valence_band_top_eV": -0.63, "conduction_band_bottom_eV": 2.75}}, "r²SCAN": {"moments_and_shares": "within VASP's atomic spheres", "by_charge": {"+5": {"nearest_atoms_Å": {"O": [1.87, 1.93, 1.95, 1.99, 2.09]}, "largest_move_of_a_host_atom_Å": 2.86, "the_cell's_moment_μB": 0, "highest_filled_orbital": {"eV": -0.22, "percent_on_the_guest": 0}, "lowest_empty_orbital": {"eV": 2.31, "percent_on_the_guest": 1}}, "+4": {"is_settled": false, "nearest_atoms_Å": {"O": [1.88, 1.93, 1.95, 2.0, 2.08]}, "largest_move_of_a_host_atom_Å": 2.81, "percent_of_the_trapped_carrier_on_the_guest": 1}}}, "HSE06": {"moments_and_shares": "Hirshfeld's and Voronoi's, in our DFT code", "by_charge": {"+5": {"is_settled": false, "nearest_atoms_Å": {"O": [1.87, 1.93, 1.95, 2.0, 2.09]}, "largest_move_of_a_host_atom_Å": 2.86, "the_cell's_moment_μB": 0, "highest_filled_orbital": {"eV": -0.22, "percent_on_the_guest": 0}, "lowest_empty_orbital": {"eV": 3.6, "percent_on_the_guest": 1}}, "+4": {"is_settled": false, "nearest_atoms_Å": {"O": [1.87, 1.93, 1.95, 2.0, 2.09, 2.09]}, "largest_move_of_a_host_atom_Å": 2.81, "the_cell's_moment_μB": 1, "moment_on_the_guest_μB": 0.01, "highest_filled_orbital": {"eV": 2.36, "percent_on_the_guest": 1}, "lowest_empty_orbital": {"eV": 3.58, "percent_on_the_guest": 1}}, "+3": {"is_settled": false, "nearest_atoms_Å": {"O": [1.88, 1.92, 1.95, 2.0, 2.07]}, "largest_move_of_a_host_atom_Å": 2.78, "the_cell's_moment_μB": 0, "highest_filled_orbital": {"eV": 2.5, "percent_on_the_guest": 1}, "lowest_empty_orbital": {"eV": 3.69, "percent_on_the_guest": 0}}}}, "DD-RSH-CAM": {"moments_and_shares": "Hirshfeld's and Voronoi's, in our DFT code", "by_charge": {"+5": {"is_settled": false, "nearest_atoms_Å": {"O": [1.87, 1.93, 1.94, 2.0]}, "largest_move_of_a_host_atom_Å": 2.86, "the_cell's_moment_μB": 0, "highest_filled_orbital": {"eV": -0.23, "percent_on_the_guest": 0}, "lowest_empty_orbital": {"eV": 4.23, "percent_on_the_guest": 2}}, "+4": {"is_settled": false, "nearest_atoms_Å": {"O": [1.87, 1.93, 1.95, 2.01, 2.08, 2.09]}, "largest_move_of_a_host_atom_Å": 2.79, "the_cell's_moment_μB": 1, "moment_on_the_guest_μB": 0.01, "highest_filled_orbital": {"eV": 2.33, "percent_on_the_guest": 1}, "lowest_empty_orbital": {"eV": 4.27, "percent_on_the_guest": 2}}, "+3": {"is_settled": false, "nearest_atoms_Å": {"O": [1.87, 1.94, 1.94, 2.01, 2.05]}, "largest_move_of_a_host_atom_Å": 2.78, "the_cell's_moment_μB": 0, "highest_filled_orbital": {"eV": 2.28, "percent_on_the_guest": 1}, "lowest_empty_orbital": {"eV": 4.36, "percent_on_the_guest": 1}}}}}, "structure": {"host": {"relaxed_in": "r²SCAN", "relaxed_by": "our DFT code", "cell": {"a": 4.596, "c": 2.953}, "sites": [["Ti", "2a", 0, 0, 0], ["O", "4f", 0.3046, 0.3046, 0]], "starting_structure": "a measured one from the Crystallography Open Database"}, "defect_in_r²SCAN": {"supercell_vectors_Å": [[9.193, 0.0, -2.953], [0.0, 4.596, -8.859], [4.596, 9.193, 0.0]], "the_16_nearest_atoms_from_the_guest_by_charge_Å": {"+5": [["O", -0.7, 0.92, 1.47], ["O", -1.3, -1.43, -0.07], ["O", -0.72, 0.9, -1.58], ["O", 1.06, -0.96, 1.39], ["O", 1.7, 1.19, -0.23], ["O", 0.94, -1.07, -1.54], ["Ti", 0.22, -0.16, 2.98], ["Ti", 2.54, -0.09, -1.68], ["Ti", -0.06, -0.09, -3.11], ["O", -2.92, 1.34, -0.06], ["O", -1.23, 3.19, -0.08], ["O", -1.24, -1.43, 2.88], ["Ti", -2.11, 2.38, 1.42], ["O", 3.24, -1.32, -0.23], ["Ti", -2.11, -2.42, 1.44], ["O", 1.6, 1.3, 2.88]], "+4, not settled": [["O", -0.7, 0.93, 1.48], ["O", -1.3, -1.43, -0.07], ["O", -0.7, 0.91, -1.58], ["O", 1.06, -0.96, 1.39], ["O", 1.69, 1.19, -0.21], ["O", 0.92, -1.09, -1.54], ["Ti", 0.23, -0.14, 2.99], ["Ti", 2.52, -0.07, -1.62], ["Ti", -0.03, -0.08, -3.11], ["O", -2.91, 1.33, -0.06], ["O", -1.22, 3.19, -0.08], ["O", -1.23, -1.43, 2.88], ["Ti", -2.11, 2.38, 1.42], ["Ti", -2.11, -2.42, 1.45], ["O", 3.27, -1.31, -0.19], ["O", 1.61, 1.3, 2.88]]}}}, "notes": {"on all the methods": ["Charges from +5 to +1 were calculated, in a supercell of 78 atoms whose images lie 9.7 Å apart. There, at one mean-value k-point, away from Γ, VASP relaxed 57 defect structures with PBEsol, and then, with r²SCAN, the best at each charge that the defect held. A relaxation stops, often at its first step in the second functional, once it is predicted to gain under 4 meV more in the first or 8 meV in the second (16 after its first step), and that gain is counted. One that runs out of steps may have up to 50 meV left. The size correction (after Kumagai and Oba) uses a static permittivity of over 200. Of the structures in PBEsol, 36 began from random places, at charges of +5, +4 and +3. Where PBEsol left other forms near the best there, the lowest few were relaxed in r²SCAN too. Last, three in PBEsol began from the best structure of a nearby charge. That stage found no clearly lower state that is counted. Since the first supercell's size can decide between close structures, one more of them, at a charge of +5, was relaxed in r²SCAN in a larger one too. No clearly lower state came of that.", "Only its likeliest places and some random ones were calculated, so a lower one may have been missed.", "A guest that takes a host atom's site, and leaves that atom between the others, can count as this defect too, but the search often misses such forms. The values aren't compared with those of the two as separate defects, which may cost less.", "Only the nearest neighbours are listed, so longer bonds may be left out.", "Every value leaves out spin–orbit coupling, which in r²SCAN hardly changes the host's gap. It is strong in the 5d shell of Ta, so any level or spin that involves that shell is less sure.", "The host was relaxed with its symmetry kept. On a coarser k-mesh that both codes took, VASP's gap with the supercell's PAW files differs from our DFT code's in HSE06 by −0.077 eV (−2.3%), and in DD-RSH-CAM by −0.083 eV (−2.1%). The conduction-band bottom is set by our DFT code's gap, so depths below it from VASP's cells would change by as much against VASP's own.", "DD-RSH-CAM's share of exact exchange comes from the electronic permittivity in r²SCAN, and wasn't made self-consistent. Fitted to the screening in the random-phase approximation on r²SCAN's bands, its inverse range is 1.44 Å⁻¹.", "The search can still miss a lower structure. In 91 settled defects of a random sample, twelve further random starting structures at each charge that they held lowered the least energy at some Fermi level by over 0.1 eV in 11, in r²SCAN's first supercell. The median of those falls was 0.4 eV (17% of the gap), and the largest 1.9 eV. Counting unstable charges too, 27 of 424 states fell by over 0.1 eV. This record's values include no such further random structures.", "To scale any error here, 0.1 eV is 3% of this crystal's gap in HSE06. The tests and other runs of ours that the methods' notes cite mostly used earlier builds of the programs."], "on r²SCAN": ["Aligned by the mean electrostatic potential, HSE06's valence-band top lies 0.63 eV below r²SCAN's, and its conduction-band bottom 0.56 eV above r²SCAN's, whose gap is 2.19 eV with the supercell's settings. Unless it is said below, a deep level stays put while those edges move, so its depth changes by that edge's shift.", "With r²SCAN, VASP also relaxed the states that are stable or nearly so in a larger supercell, of 192 atoms whose images lie 13.0 Å apart, and corrected them likewise. That changed their energies by +0.30 eV at +5 and +0.24 eV at +4 with the electron trapped. The results include those changes, while the structures and the relaxation that follows a capture are the first cell's. Any other charge takes the change of the nearest one that was repeated without a trapped carrier. Counting from the valence-band top, the first cell alone gave (+5/+4) at 3.05 eV; (+4/+3) not settled; (+3/+2) not settled; (+2/+1) not settled; (+1/0) not settled. Not all of that is settled. A still larger cell might move the formation energy by up to as much again, either way.", "It isn't known whether the defect can turn negative.", "At a charge of +5, it has 6 O at 1.87 to 2.10 Å, and one Ti atom has moved 2.9 Å away from it. At a charge of +4 the defect has the localised electron. 38% of its orbital is on one Ti, with 21% in all on two more Ti nearby. The first Ti's 6 bonds to O, of 1.84 to 2.10 Å, change by between −0.04 and +0.08 Å. Farther out, one Ti at 2.68 Å moves most, by 0.10 Å inwards.", "From its element at 0 K, whatever else that would form, it costs 1.66 eV less.", "The following capture's numbers are only for information, and aren't settled, since the energy of one of its two charges isn't. At a charge of +4 the defect can capture a hole from the valence-band top, which frees 2.99 eV. The atoms then move, by 1.3 amu^½ Å in mass-weighted distance, and give 0.66 eV to phonons, so the emission peaks at 2.33 eV. Of that relaxation, 0.32 eV is the correction for the cell's size, mostly for the ions' polarisation beyond it. The motion and its forces are only those within the cell. By the forces that set off that motion, the phonons' mean energy is 78 meV, and so the Huang–Rhys factor is 8.4. That makes the band 0.53 eV wide at half its height in the cold, and 0.56 eV at 300 K. The two states' parabolas cross 2.1 eV up, which is the classical barrier to capture without light. Any error in HSE06's gap passes into these energies.", "Where Ta has a partly filled d or f shell, its levels are less sure, since r²SCAN misplaces such a shell. At a charge of +5 the correction for the cell's size is 1.0 eV. It takes the charge as a point, and hasn't been tested here at so high a charge, so what rests on that state is less sure than usual.", "These further numbers aren't settled. States at a charge of +3, +2 and +1 aren't counted, since this method can't put a further, loosely held electron on the same footing as the trapped first one. If they are counted, then by r²SCAN's own states, at +5, +4, +3, +2 and +1, without the trapped one, (+4/+3) lies 0.07 eV inside the conduction band, (+2/+1) lies 0.18 eV inside the conduction band and (+3/+2) lies 0.55 eV inside the conduction band. A carrier in a wide orbital is counted from its band edge there, and moves with it from r²SCAN to HSE06. The energy of so spread an electron depends on the cell. At its one k-point, the perfect crystal's lowest empty level lies 0.20 eV above the conduction-band bottom.", "At a charge of +4 the electron is loosely trapped. In our tests such ones came out up to 1.1 eV deeper than in HSE06, so that charge's energy and levels aren't settled. Whether a charge more negative than +4 is stable isn't known, since that turns on an energy that this method can't give.", "These numbers aren't settled, and are only for information. With the Fermi level at the valence-band top, the formation energy came out at −10.54 eV at a charge of +4, −7.17 eV or less at +3, −3.80 eV or less at +2, −0.43 eV or less at +1 and 2.95 eV or less at 0. A bound isn't a run's energy, but that of the next charge with a weakly bound carrier added. A localised carrier's energy is from an orbital of the distorted cell without it, and moves with its band edge from r²SCAN to HSE06. Counted from the valence-band top, the runs put the level (+5/+4) at 2.99 eV.", "O₂ is taken as no richer than at 1000 K and 1 bar, and all else is at 0 K. With the Fermi level less than 2.70 eV above the valence-band top its energy is below zero, so it would form until it had pushed the Fermi level back.", "In such a compound of Ti, HSE06's gap may be too wide as well as too narrow, and the levels' depths err with it. The edges' error also passes into the formation energies of charged states, and of those with a shallow or localised carrier.", "The chemical potentials rest on energies at 0 K in r²SCAN, by our DFT code, of the elements, the host and any competing phases, each relaxed within its symmetry and searched for lower magnetic states in small cells. Those phases were picked from lists of known and predicted crystals by earlier calculations and learned potentials' estimates, so one may have been missed. Unmeasured cells that seem to be only the host with a little of the guest weren't counted.", "The potentials depend on a compound of which our lists have no measured structure. If it isn't really so stable, the defect would usually cost less.", "At a charge of +5 and +4 it has in effect taken one Ti's site in the first supercell, so the atom without a site is the host's."], "on HSE06": ["Our DFT code then relaxed the perfect cell and seven of the defect's structures in HSE06, on the same lattice. The perfect cell's atoms moved by up to 0.02 Å, which gained 0.06 eV, and the defect's structures were given the same moves beforehand. The valence-band top and the gap of 3.42 eV are HSE06's by our DFT code for the crystal's own cell, whose atoms were relaxed likewise, but on a k-mesh and with its symmetry kept. That widened the gap by 0.04 eV.", "A carrier that is widely spread in r²SCAN isn't shown to be localised in the hybrid. Such an electron's level is less sure, and for interstitial 3d metals in Si has come out too shallow.", "At each structure's end our DFT code searched for a lower electronic state, with the net spin free. The atoms were held in that search, so it can miss a state that is lower only once they have moved. At a charge of +1 the state that counts is that search's, with opposed moments and no net spin, and lies 0.30 eV below the state with no net spin from which the search began, which is part of its gain on relaxing.", "At a charge of +3 the defect was also relaxed from the structure and spin that it has in DD-RSH-CAM, which gave no clearly lower state that it holds tightly.", "With r²SCAN, VASP also relaxed the states that are stable or nearly so in a larger supercell, of 192 atoms whose images lie 13.0 Å apart, and corrected them likewise. That changed their energies by +0.30 eV at +5 and +0.24 eV at +4. HSE06 wasn't run in that cell, and its energies at those charges are given the same changes. Any other charge takes the change of the nearest one that was repeated without a trapped carrier. Where its own electron is spread and not trapped, that state takes the change of the one without it.", "It isn't known whether the defect can turn negative.", "Counting from the valence-band top, the study from r²SCAN's energies, in HSE06's gap of 3.38 eV on r²SCAN's structure, has (+5/+4) at 2.99 eV; (+4/+3) not settled; (+3/+2) not settled; (+2/+1) not settled; (+1/0) not settled. That study's energy at a charge of +4 isn't plain r²SCAN's, whose self-interaction tends to spread a carrier. The trapped electron's energy is taken from its orbital, as calculated in the same structure without that carrier. Not all of that study's levels are settled.", "At a charge of +3, it has 6 O at 1.88 to 2.10 Å, and one Ti atom has moved 2.8 Å away from it. At a charge of +4, with one unpaired electron and 45% of the atoms' spin on one Ti, it has 6 O at 1.87 to 2.09 Å, and one Ti atom has moved 2.8 Å away from it. At a charge of +5, it has 6 O at 1.87 to 2.10 Å, and one Ti atom has moved 2.9 Å away from it.", "The defect's own relaxation in HSE06 gained 0.09 eV at +5, 0.07 eV at +4, 0.10 eV at +3, 0.07 eV at +2 and 0.40 eV at +1. With self-interaction taken out, the study in r²SCAN traps an electron 0.39 eV from the conduction-band bottom, at a charge of +4. Methods can differ by half an eV or more on such a carrier, even on one structure.", "At a charge of +4 the defect can capture a hole from the valence-band top, which frees 3.11 eV. The atoms then move, by 1.5 amu^½ Å in mass-weighted distance, and give 0.86 eV to phonons, so the emission peaks at 2.25 eV. Of that relaxation, 0.35 eV is the correction for the cell's size, mostly for the ions' polarisation beyond it. The motion and its forces are only those within the cell. By the forces that set off that motion, the phonons' mean energy is 80 meV, and so the Huang–Rhys factor is 11. That makes the band 0.62 eV wide at half its height in the cold, and 0.65 eV at 300 K. The two states' parabolas cross 1.5 eV up, which is the classical barrier to capture without light. Any error in HSE06's gap passes into these energies. Stiff modes rule the phonons' mean energy, so the Huang–Rhys factor is a lower bound. This isn't the light of a transition within Ta's own d or f shells, which wasn't calculated. This hybrid's light, as it's calculated here, wasn't checked against measurement.", "Where Ta has a partly filled d or f shell, its levels are less sure, since its starting structures and spins come from semilocal functionals, and a hybrid too can misplace such a shell. At a charge of +5 the correction for the cell's size is −0.1 eV. It takes the charge as a point, and hasn't been tested here at so high a charge, so what rests on that state is less sure than usual.", "These further numbers aren't settled. By HSE06's own states, at +5, +4, +3, +2 and +1, the metastable (+2/+1) lies 0.38 eV below the conduction-band bottom, and (+3/+2) lies 1.52 eV inside the conduction band.", "In such a compound of Ti, HSE06's gap may be too wide as well as too narrow, and the levels' depths err with it.", "At a charge of +5, +4 and +3 it has in effect taken one Ti's site in the first supercell, so the atom without a site is the host's."], "on DD-RSH-CAM": ["Our DFT code then relaxed the perfect cell and seven of the defect's structures in DD-RSH-CAM, on the same lattice. The perfect cell's atoms moved by up to 0.02 Å, which gained 0.12 eV, and the defect's structures were given the same moves beforehand. The valence-band top and the gap of 4.12 eV are DD-RSH-CAM's by our DFT code for the crystal's own cell, whose atoms were relaxed likewise, but on a k-mesh and with its symmetry kept. That widened the gap by 0.07 eV. DD-RSH-CAM's share of exact exchange falls from 100% at short range to 14% at long range, which is the inverse of the crystal's electronic permittivity, and is half way between at 0.3 Å. Where a band edge is made of d levels whose shell isn't full, DD-RSH-CAM's gap can be far too wide: by 1 to 3 eV in the monoxides from MnO to NiO (Liu et al., 2020, J. Phys.: Condens. Matter 32, 015502). In our tests it is 0.7 eV too wide in TiO₂, whose shell is empty, and in LiCoO₂, whose cobalt has no moment, it is 6.5 eV where HSE06 gives 4.2.", "At each structure's end our DFT code searched for a lower electronic state, with the net spin free. The atoms were held in that search, so it can miss a state that is lower only once they have moved. At a charge of +3 the state that counts is that search's, with opposed moments and no net spin, and lies 0.20 eV below the state with no net spin from which the search began, which is part of its gain on relaxing. At a charge of +1 it found a state 0.16 eV lower, with a net moment of 0.0 μB, which isn't counted, since the host's atoms take moments in it.", "At a charge of +3 the defect was also relaxed from the structure and spin that it has in HSE06, which gave no clearly lower state that it holds tightly.", "With r²SCAN, VASP also relaxed the states that are stable or nearly so in a larger supercell, of 192 atoms whose images lie 13.0 Å apart, and corrected them likewise. That changed their energies by +0.30 eV at +5 and +0.24 eV at +4. DD-RSH-CAM wasn't run in that cell, and its energies at those charges are given the same changes. Any other charge takes the change of the nearest one that was repeated without a trapped carrier. Where its own electron is spread and not trapped, that state takes the change of the one without it.", "As the Fermi level rises through the gap, the defect's charge seems to go from +5 to +4, then +3, then +2, then +1, then 0. (+5/+4) lies 3.41 eV above the valence-band top and 0.71 eV below the conduction-band bottom. (+4/+3) lies 3.70 eV above the valence-band top and 0.42 eV below the conduction-band bottom. (+3/+2) isn't settled: at a charge of +2, its electron might trap itself in so polar a crystal, and no distortion that would trap it was calculated. (+2/+1) isn't settled: at a charge of +2, its electron might trap itself in so polar a crystal, and no distortion that would trap it was calculated. (+1/0) isn't settled: at a charge of +1, a further electron may well be held like the one before it, but this method can't show by how much. It isn't known whether the defect can turn negative.", "Counting from the valence-band top, the study from r²SCAN's energies, in HSE06's gap of 3.4 eV, has (+5/+4) at 2.99 eV; (+4/+3) not settled; (+3/+2) not settled; (+2/+1) not settled; (+1/0) not settled. That puts (+5/+4) 0.39 eV below HSE06's conduction-band bottom. That study's energy at a charge of +4 isn't plain r²SCAN's, whose self-interaction tends to spread a carrier. The trapped electron's energy is taken from its orbital, as calculated in the same structure without that carrier. Not all of that study's levels are settled.", "At a charge of +3, it has 6 O at 1.87 to 2.10 Å, and one Ti atom has moved 2.8 Å away from it. At a charge of +4, with one unpaired electron and 57% of the atoms' spin on one Ti, it has 6 O at 1.87 to 2.09 Å, and one Ti atom has moved 2.8 Å away from it. At a charge of +5, it has 6 O at 1.87 to 2.10 Å, and one Ti atom has moved 2.9 Å away from it.", "The defect's own relaxation in DD-RSH-CAM gained 0.16 eV at +5, 0.13 eV at +4, 0.33 eV at +3, 0.79 eV at +2 and 0.16 eV at +1. With self-interaction taken out, the study in r²SCAN traps an electron 0.39 eV from the conduction-band bottom, at a charge of +4. Methods can differ by half an eV or more on such a carrier, even on one structure.", "At a charge of +4 the defect can capture a hole from the valence-band top, which frees 3.41 eV. The atoms then move, by 1.5 amu^½ Å in mass-weighted distance, and give 0.94 eV to phonons, so the emission peaks at 2.47 eV. Of that relaxation, 0.29 eV is the correction for the cell's size, mostly for the ions' polarisation beyond it. The motion and its forces are only those within the cell. By the forces that set off that motion, the phonons' mean energy is 81 meV, and so the Huang–Rhys factor is 12. That makes the band 0.65 eV wide at half its height in the cold, and 0.68 eV at 300 K. The two states' parabolas cross 1.6 eV up, which is the classical barrier to capture without light. Any error in DD-RSH-CAM's gap passes into these energies. Stiff modes rule the phonons' mean energy, so the Huang–Rhys factor is a lower bound. This isn't the light of a transition within Ta's own d or f shells, which wasn't calculated. This hybrid's light, as it's calculated here, wasn't checked against measurement.", "Where Ta has a partly filled d or f shell, its levels are less sure, since its starting structures and spins come from semilocal functionals, and a hybrid too can misplace such a shell. At a charge of +5 the correction for the cell's size is 0.0 eV. It takes the charge as a point, and hasn't been tested here at so high a charge, so what rests on that state is less sure than usual.", "These further numbers aren't settled. By DD-RSH-CAM's own states, at +5, +4, +3, +2 and +1, (+2/+1) lies 0.28 eV inside the conduction band, and (+3/+2) lies 0.79 eV inside the conduction band.", "At a charge of +5, +4 and +3 it has in effect taken one Ti's site in the first supercell, so the atom without a site is the host's."]}, "run_times": ["HSE06 single point, with a search for lower states, in our DFT code, 2 runs (78 to 79 atoms): 255 to 280 s each on 8 vCPUs (AMD EPYC).", "HSE06 relaxation, with a search for lower states, in our DFT code, 8 runs (78 to 79 atoms): 139 to 2,535 s each on 8 vCPUs (AMD EPYC, Intel Xeon).", "HSE06 band edges of the host in our DFT code (6 atoms): 11 s on 16 vCPUs (AMD EPYC).", "HSE06 relaxation of the host's own cell in our DFT code (6 atoms): 34 s on 8 vCPUs (Intel Xeon).", "HSE06 band edges of the host in our DFT code (6 atoms): 11 s on 8 vCPUs (AMD EPYC).", "DD-RSH-CAM single point, with a search for lower states, in our DFT code, 2 runs (78 to 79 atoms): 188 to 417 s each on 8 vCPUs (AMD EPYC).", "DD-RSH-CAM relaxation, with a search for lower states, in our DFT code, 8 runs (78 to 79 atoms): 310 to 8,302 s each on 8 vCPUs (AMD EPYC, Intel Xeon).", "DD-RSH-CAM band edges of the host in our DFT code (6 atoms): 13 s on 16 vCPUs (AMD EPYC).", "DD-RSH-CAM relaxation of the host's own cell in our DFT code (6 atoms): 21 s on 8 vCPUs (AMD EPYC).", "DD-RSH-CAM band edges of the host in our DFT code (6 atoms): 43 s on 8 vCPUs (Intel Xeon).", "HSE06 single point of a reference in our DFT code (1 atoms): 27 s on 8 vCPUs (AMD EPYC).", "r²SCAN single point, with a search for lower states, in our DFT code, 3 runs (78 to 79 atoms): 48 to 131 s each on 8 vCPUs (AMD EPYC, Intel Xeon).", "r²SCAN single point of a reference in our DFT code (1 atoms): 4 s on 8 vCPUs (AMD EPYC)."]}